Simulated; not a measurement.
{"formula": "Ca2Pd2Si", "space_group": "Fdd2", "property": "surface energy and work function", "of": {"face": "(1 1 1)", "terminations": ["CaPd, with Ca at 0.39 Å beneath it as cut", "Ca, with Si at 0.73 Å beneath it as cut"]}, "method": {"name": "r²SCAN on a slab", "program": "dft", "known_error": "In our r²SCAN tests, work functions were 0.2 eV too low on average and up to 0.7 (37 faces of 16 crystals), and five elements' mean surface energies within 21% of measurement; compounds' are untested."}, "notes": ["The surface stress is rough: in our test on one face of a metal, it went from 0.8 to 1.9 N/m with the mesh and the thickness.", "The cut breaks 15.5 Ca–Pd (3.00 to 3.18 Å), 13.3 Ca–Ca (3.55 to 3.70 Å), 11.0 Ca–Si (3.20 to 3.45 Å), 2.2 Pd–Pd (2.85 Å) and 2.2 Pd–Si (2.43 Å) bonds per nm², besides 4.4 Ca–Si (3.55 Å) contacts, for the two new faces together.", "The slab's two sides differ, so its energy and stress are their means, and any pair of numbers is in the order of the terminations.", "The slab is bare and stoichiometric. A learned potential (PET-OMat) chose its cut and starting positions, from which r²SCAN relaxed it, with its middle held. A reconstruction may have been missed, and no other thickness was tried."], "values": {"mean_surface_energy_J_per_m2": 0.97, "work_function_eV": [2.97, 2.5], "mean_tensile_surface_stress_averaged_over_directions_N_per_m": 1.3, "outer_atoms_move_out_from_slab_middle_A": [{"Pd": -0.2, "Ca": -0.09}, {"Ca": -0.13}]}, "structure": {"cell": {"a": 9.905, "b": 15.155, "c": 5.597}, "sites": [["Ca", "16b", 0.0839, 0.2033, 0], ["Pd", "16b", 0.0925, 0.1276, 0.4958], ["Si", "8a", 0, 0, 0.2769]], "relaxed_in": "r²SCAN", "starting_structure": "a calculated one, made by putting other elements into a structure from the Materials Project or the Crystallography Open Database and relaxing it with the learned potential PET-OMat", "slab": {"atoms": 30, "thickness_A": 13.9, "surface_cell": {"a": 5.69, "b": 8.08, "gamma": 80.2}}}, "ground_state": {"method": "r²SCAN", "program": "dft", "energy_above_hull_meV_per_atom": 0, "magnetic_order": "none"}, "notes_on_the_results": {"notes": ["Another cut of this face gives 1.03 J/m², as the mean of its two sides."]}, "run_times": {"this_property": ["The learned potential PET-OMat, first guess at the structure, which DFT may not use (10 atoms): 8 s on 4 vCPUs (AMD EPYC).", "The learned potential PET-OMat, screening and relaxations of candidate slabs, 3 runs (at most 112 atoms): from 42 s (1 face) to 3.3 min (13 faces) on 16 vCPUs (Intel Xeon), summing to 4.7 min.", "r²SCAN relaxation in a fixed cell, 7 runs (cell with vacuum): from 45 s (20 atoms, 49 k-points, 5 steps) to 3.3 min (60 atoms, 21 k-points, 5 steps) on 16 vCPUs (AMD EPYC), summing to 11 min.", "r²SCAN single point, 14 runs: from 27 s (10 atoms, 900 k-points) to 3.4 min (60 atoms, 40 k-points, cell with vacuum) on 16 vCPUs, summing to 20 min.", "Together these used 9.7 vCPU-hours.", "These runs were for 7 cuts of its faces together."]}}